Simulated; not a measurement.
{"formula": "BaCO3", "space_group": "Pnma", "property": "vacancy", "of": {"defect": "O vacancy", "site": ["O", "8d", 0.0825, 0.0406, 0.8163], "charge": 0}, "method": {"name": "r²SCAN supercell, relaxed in a fixed cell", "program": "dft", "known_error": "In 25 pure metals the vacancy's energy was 0.3 eV from the measured one on average and up to 1.1 eV off, and O's in twelve oxides 0.8 eV and up to 1.9; no alloy or metallic compound was checked, and of magnetic compounds only two oxides, whose O vacancies were 0.3 and 0.9 eV too high."}, "notes": ["It is in a supercell of 80 atoms that repeats every 11.0 Å.", "In the compound the chemical potential of O is at most its element's, and wherever it is lower, the vacancy costs less by as much.", "Only the neutral defect was calculated, though in a crystal with a gap a charged one may cost less.", "An element's sites are numbered in the order in which the structure lists them.", "The remaining notes are on the crystal's structure and ground state.", "The gap in r²SCAN is typically 20 to 30% too narrow, by our tests."], "values": {"formation_energy_with_its_atom_put_in_its_element_eV": 4.87, "the_same_with_no_atom_moved_eV": 5.02, "element_as": "O₂ molecules", "change_of_net_moment_muB": 0.0}, "structure": {"cell": {"a": 6.396, "b": 5.332, "c": 8.948}, "sites": [["Ba", "4c", 0.2458, 0.25, 0.0838], ["C", "4c", 0.0823, 0.25, 0.7441], ["O", "4c", 0.0892, 0.25, 0.6001], ["O", "8d", 0.0825, 0.0406, 0.8163]], "relaxed_in": "r²SCAN", "starting_structure": "a measured one from the Crystallography Open Database"}, "ground_state": {"method": "r²SCAN", "program": "dft", "energy_above_hull_meV_per_atom": 0, "magnetic_order": "none"}, "notes_on_the_results": {"notes": ["Of the sites that DFT relaxed, the cheapest is O2.", "Relaxing moves the nearest atom, C, by 0.19 Å inwards.", "The crystal's gap in r²SCAN is 5.00 eV, and the vacancy leaves 2.0 electrons in it, about 1.6 eV above the valence band.", "A learned potential (PET-OMat) gave DFT its first guesses, and found no other low minimum by pushing the atoms around this vacancy. Also relaxed: O1, at the same energy (its largest move is C's 0.20 Å and its highest filled level lies about 1.6 eV above the valence band)."]}, "run_times": {"this_property": ["The learned potential PET-OMat, relaxations of a supercell with a vacancy (79 atoms, 2 defect positions): 82 s on 16 vCPUs (AMD EPYC).", "r²SCAN relaxation in a fixed cell, 3 runs (9 k-points): from 36 s (80 atoms, 6 steps) to 40 s (79 atoms, 7 steps) on 16 vCPUs (AMD EPYC), summing to 1.9 min.", "r²SCAN single point, 8 runs (79 atoms): from 19 s (9 k-points) to 37 s (9 k-points, spin-polarised) on 16 vCPUs (AMD EPYC), summing to 3.7 min.", "r²SCAN single point, 2 runs (20 atoms): 8 s (36 k-points) and 12 s (64 k-points) on 4 vCPUs (AMD EPYC).", "Together these used 1.9 vCPU-hours.", "Its runs, timed or not, include those on the perfect crystal, but not any shared ones behind its element's energy."]}}